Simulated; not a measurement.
{"property": "how strain changes a hop's barrier", "host": "zinc-blende AlAs", "formula": "AlAs", "defect": "an interstitial O", "symbol": "O_i", "method": "Plane-wave PAW DFT, in a supercell of 256 sites with one k-point away from Γ, Gaussian smearing of 0.01 eV and no symmetry, at 0 K and without vibrations, dispersion or spin–orbit coupling. The starts are the lowest form and the highest saddle of the lowest path for long-range travel that a search with elastic bands had found in r²SCAN, without strain and with an older build. r²SCAN relaxed the atoms to 0.005 eV/Å without strain, and to 0.01 at each strain of the series. The saddle, to twice those forces, came from a minimum-mode search that tested its curvature and order once but not its ends, and was mostly followed by relaxations across that mode and our own Newton steps along it. HSE06 and PBEsol each moved the atoms again, without strain. Each method has its own lattice and elastic constants, and its cutoff's middle is 570 eV in r²SCAN, 510 eV in HSE06 and 510 eV in PBEsol. Each relaxed cell was searched for lower electronic states. A strained one starts from the unstrained structure and magnetic order, so another form may come lower under strain. Dipoles come from the stress less the perfect supercell's, averaged over the defect's own symmetry. Charged formation energies have Kumagai and Oba's correction, with r²SCAN's static permittivity and its slope in the strain. Their dipoles take the band edge's own slope, in place of the program's estimated offset. A barrier is a plain difference of energies.", "known_error": "This kind missed its check against measurements. The main methods missed five measured migration volumes, all small, by 93% of their mean size on average. Only one was in a host with a gap, germanium, where r²SCAN has the right sign but over twice the size. No saddle's anisotropy was checked. A migration volume can depend on the supercell's size, mostly in oxides and Ge. In r²SCAN a larger supercell changed 13 of 77 migration volumes by over 10% and 0.5 Å³, with a median of 19% among those. Ten of them were among the 32 in oxides, and two among the five in Ge.", "definitions": "Strain and stress are positive in tension. The conventional cell's a lies along x and its b in the plane of x and y, and tensors are listed as xx, yy, zz, yz, xz and xy. The elastic dipole is minus the formation energy's slope in the strain, with the atoms' chemical potentials fixed. The relaxation volume is that energy's slope in the pressure, where 1 Å³ is 6.24 meV/GPa. It's the crystal's change of volume at a fixed number of sites. An atom's listed neighbours are only its nearest, and may leave out bonds that are over about a tenth longer. A charged defect's values depend on where its electrons go, and have the Fermi level tied to the valence band's top unless they name the conduction band. Where a strain splits either edge, dipoles and slopes take its mean. The barrier is the saddle's energy over the lowest form's, which needn't lie beside it, and leaves out the defect's formation. The migration dipole is the saddle's less the mean over the lowest form's orientations, and a positive migration volume means that pressure raises the barrier. Under biaxial strain the crystal is a film on the named plane with a free face, and under uniaxial stress a bar along the named direction with free sides, both by linear elasticity. Slopes are for the printed orientation under each equivalent plane or direction. The series takes at each sign the one that lowers the energy most, as if the defect could turn, and does so for the form and the saddle separately, so it gives the easiest copy of this hop, which needn't be enough for long-range travel. The barrier's slopes hold only while a strain splits the lowest form's orientations by less than kT.", "notes": ["Another form lay within 0.15 eV of the lowest, and could fall below it under strain.", "This charge needn't be the stable one at a given Fermi level."], "host_crystal": {"space_group": "F-43m", "a_b_c_Å": {"r²SCAN": [5.679, 5.679, 5.679], "HSE06": [5.682, 5.682, 5.682], "PBEsol": [5.674, 5.674, 5.674]}, "volume_per_atom_Å3": {"r²SCAN": 22.89, "HSE06": 22.94, "PBEsol": 22.83}, "bulk_modulus_GPa": {"r²SCAN": 76, "HSE06": 76, "PBEsol": 72}, "elastic_constants_in_r²SCAN_GPa": {"C11": 116, "C12": 55, "C44": 58}, "band_gap_eV": {"r²SCAN": 1.81, "HSE06": 2.09, "PBEsol": 1.34}, "gap_under_pressure_meV_per_GPa": {"r²SCAN": -19.6, "HSE06": -20.7, "PBEsol": -23.3}}, "lowest_form": {"charge": -2, "net_spin_μB": 0, "structure_in_r²SCAN": {"point_group_within_0.04_Å": "-43m", "in_words": "One O lies between the sites, with 4 Al at 1.97 Å. The host's other largest moves are Al by 0.49 Å, Al by 0.49 Å, Al by 0.49 Å and Al by 0.49 Å.", "nearest_atoms_Å": ["O 0.00 0.00 0.00", "Al -1.14 -1.14 -1.14", "Al 1.14 1.14 -1.14", "Al 1.14 -1.14 1.14", "Al -1.14 1.14 1.14"]}, "Bader_charges_and_volumes_in_r²SCAN": "O -1.79 e and 13.5 Å³; the perfect host's Al +2.11 e and 7.2 Å³; the perfect host's As -2.11 e and 38.6 Å³", "elastic_dipole_eV": {"r²SCAN": [1.5, 1.5, 1.5, 0.0, 0.0, 0.0], "HSE06": [1.3, 1.3, 1.3, 0.0, 0.0, 0.0], "PBEsol": [0.5, 0.5, 0.5, 0.0, 0.0, 0.0]}, "relaxation_volume_Å3": {"r²SCAN": 3.1, "HSE06": 2.8, "PBEsol": 1.1}, "relaxation_volume_with_the_Fermi_level_at_the_conduction_band_Å3": {"r²SCAN": 9.4, "HSE06": 9.5, "PBEsol": 8.5}}, "saddle": {"charge": -2, "net_spin_μB": 0, "structure_in_r²SCAN": {"point_group_within_0.04_Å": "m", "in_words": "One O lies between the sites, with 2 Al at 1.86 Å. One As has 4 Al at 2.29 to 2.47 Å and 1 O at 2.55 Å, and lies 0.78 Å from a site of As, which in the perfect crystal has 4 neighbours at a mean 2.46 Å. The host's other largest moves are Al by 0.61 Å, Al by 0.56 Å, Al by 0.56 Å and Al by 0.48 Å.", "nearest_atoms_Å": ["As 0.84 0.68 0.68", "O -0.84 -0.68 -0.68", "Al -0.93 -0.98 1.15", "Al -0.93 1.15 -0.98", "Al 1.38 -0.99 -0.99", "Al 2.17 2.00 2.00"]}, "Bader_charges_and_volumes_in_r²SCAN": "O -1.71 e and 14.9 Å³; As -2.04 e and 34.3 Å³", "elastic_dipole_eV": {"r²SCAN": [0.8, -1.1, -1.1, 4.5, 6.9, 6.9], "HSE06": [0.3, -1.6, -1.6, 4.4, 6.7, 6.7], "PBEsol": [-0.5, -2.2, -2.2, 3.7, 6.1, 6.1]}, "relaxation_volume_Å3": {"r²SCAN": -0.9, "HSE06": -2.0, "PBEsol": -3.6}, "relaxation_volume_with_the_Fermi_level_at_the_conduction_band_Å3": {"r²SCAN": 5.3, "HSE06": 4.7, "PBEsol": 3.8}}, "hop": {"largest_moves_between_its_ends": "O by (-2.8, 2.8, 0.0) Å", "barrier_eV": {"r²SCAN": 2.48, "HSE06": 2.44, "PBEsol": 2.15}, "migration_dipole_eV": {"r²SCAN": [-0.7, -2.5, -2.5, 4.5, 6.9, 6.9], "HSE06": [-1.0, -2.9, -2.9, 4.4, 6.7, 6.7], "PBEsol": [-1.0, -2.7, -2.7, 3.7, 6.1, 6.1]}, "migration_volume_Å3": {"r²SCAN": -4.1, "HSE06": -4.8, "PBEsol": -4.7}, "slopes_of_the_barrier": {"meV_per_%_of_biaxial_strain": {"(0 0 1), (0 1 0)": {"r²SCAN": 8, "HSE06": 12, "PBEsol": 10}, "(1 0 0)": {"r²SCAN": 44, "HSE06": 48, "PBEsol": 44}}, "meV_per_%_of_strain_under_uniaxial_stress": {"[1 1 0], [1 0 1]": {"r²SCAN": -66, "HSE06": -63, "PBEsol": -57}, "[1 -1 0], [1 0 -1]": {"r²SCAN": 74, "HSE06": 75, "PBEsol": 67}, "[0 1 1]": {"r²SCAN": -24, "HSE06": -22, "PBEsol": -16}, "[0 1 -1]": {"r²SCAN": 68, "HSE06": 69, "PBEsol": 59}}}, "classical_rates_with_an_assumed_prefactor_of_1e13_per_s": {"at_400_°C": {"log10_of_hops_per_s": {"r²SCAN": -5.6, "HSE06": -5.2, "PBEsol": -3.1}, "factor_at_1_GPa_of_pressure": {"r²SCAN": 1.5, "HSE06": 1.7, "PBEsol": 1.7}, "range_of_the_methods_in_decades": 2.5}}}, "agreement_of_the_methods": "Each of the defect's volumes and slopes has 3 methods. Of the 11 that aren't close to zero, they agree on every sign, and their range is a median 16% of the largest size.", "series_in_r²SCAN": {"hydrostatic_pressure": {"volume_change_%": [-1.5, 0.0, 1.5], "pressure_GPa": [1.17, 0.0, -1.1], "lowest_form": {"mean_distance_from_O_to_its_4_nearest_Al_Å": [1.968, 1.973, 1.976]}, "saddle": {"mean_distance_from_O_to_its_2_nearest_Al_Å": [1.85, 1.857, 1.864]}, "barrier_eV": [2.453, 2.483, 2.511]}, "biaxial_strain_on_(0 0 1)_unless_another_is_named": {"strain_%": [-2.0, -1.0, 0.0, 1.0, 2.0], "stress_GPa": [-2.55, -1.23, 0.0, 1.15, 2.24], "volume_change_per_unit_strain": 1.05, "lowest_form": {"mean_distance_from_O_to_its_4_nearest_Al_Å": [1.967, 1.97, 1.973, 1.975, 1.977]}, "saddle": {"plane": ["(1 0 0)", "(1 0 0)", null, "(0 0 1)", "(0 0 1)"], "mean_distance_from_O_to_its_2_nearest_Al_Å": [1.852, 1.855, 1.857, 1.863, 1.87]}, "barrier_eV": [2.369, 2.432, 2.483, 2.486, 2.481]}, "uniaxial_stress_along_[1 1 0]_unless_another_is_named": {"strain_%": [-1.0, 0.0, 1.0], "stress_GPa": [-1.2, 0.0, 1.15], "volume_change_per_unit_strain": 0.52, "lowest_form": {"mean_distance_from_O_to_its_4_nearest_Al_Å": [1.972, 1.973, 1.973]}, "saddle": {"direction": ["[1 -1 0]", null, "[1 1 0]"], "mean_distance_from_O_to_its_2_nearest_Al_Å": [1.852, 1.857, 1.858]}, "barrier_eV": [2.408, 2.483, 2.417]}}, "run_times": ["r²SCAN relaxation and search for lower states of the perfect supercell, in the DFT code (256 atoms): 209 s on 32 vCPUs (AMD EPYC).", "r²SCAN relaxation and search for lower states, in the DFT code (257 atoms): 276 s on 32 vCPUs (AMD EPYC).", "r²SCAN relaxations and searches for lower states under strain of the perfect supercell, in the DFT code, 5 runs (256 atoms): 354 to 927 s each on 32 vCPUs (AMD EPYC).", "r²SCAN relaxations and searches for lower states under strain, in the DFT code (257 atoms): 2,605 s on 32 vCPUs (AMD EPYC).", "r²SCAN saddle search and search for lower states, in the DFT code (257 atoms): 1,380 s on 32 vCPUs (AMD EPYC).", "r²SCAN saddle searches and searches for lower states under strain, in the DFT code (257 atoms): 2,819 s on 32 vCPUs (AMD EPYC).", "HSE06 relaxation and search for lower states of the perfect supercell, in the DFT code (256 atoms): 82 s on one H200.", "HSE06 relaxation and search for lower states, in the DFT code (257 atoms): 95 s on one H200.", "HSE06 saddle search and search for lower states, in the DFT code (257 atoms): 102 s on one H200.", "PBEsol relaxation and search for lower states of the perfect supercell, in the DFT code (256 atoms): 132 s on 32 vCPUs (AMD EPYC).", "PBEsol relaxation and search for lower states, in the DFT code (257 atoms): 314 s on 32 vCPUs (AMD EPYC).", "PBEsol saddle search and search for lower states, in the DFT code (257 atoms): 358 s on 32 vCPUs (AMD EPYC)."]}